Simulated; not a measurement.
{"formula": "Mg2Cd2Te3Se", "space_group": "C2", "property": "surface energy and band edges", "of": {"face": "(1 0 1)", "termination": "Mg2Cd2Te3Se, with Mg2Cd2Te3Se at 2.25 Å beneath it as cut"}, "method": {"name": "r²SCAN+rVV10 on a slab, with HSE06 for the band edges that are marked so", "program": "dft", "known_error": "In our tests on ten faces, ionisation energies were on average 0.4 eV off in HSE06 and 0.8 in r²SCAN, and up to 1.1 and 1.7 too low (MgO), and seven faces' affinities 0.3 and 0.4 eV off on average, and up to 0.9 and 1.2; the surface energy is untested."}, "notes": ["The cut breaks 3.5 Mg–Te (2.77 to 2.79 Å), 1.7 Cd–Se (2.68 Å) and 1.7 Cd–Te (2.81 Å) bonds per nm², for the two new faces together.", "The slab is bare and stoichiometric. A learned potential (PET-OMat) chose its cut and starting positions, from which r²SCAN+rVV10 relaxed it, with its middle held. A reconstruction may have been missed.", "The remaining notes are on the crystal's structure and ground state.", "The gap in r²SCAN+rVV10 is typically 20 to 30% too narrow, by our tests.", "With spin–orbit coupling a gap in r²SCAN+rVV10 is usually too narrow, so it needn't be nearer the real one than the gap without."], "caution": "Some of these results are doubtful; see the notes after them.", "structure": {"cell": {"a": 14.217, "b": 6.359, "c": 6.354, "beta": 116.51}, "sites": [["Mg", "4c", 0.1182, 0, 0.3837], ["Cd", "4c", 0.1219, 0.5252, 0.8632], ["Te", "2a", 0, 0.2572, 0], ["Te", "4c", 0.2498, 0.2652, 0.7406], ["Se", "2b", 0, 0.77, 0.5]], "relaxed_in": "r²SCAN+rVV10", "starting_structure": "a calculated one from the Open Quantum Materials Database", "slab": {"atoms": 64, "thickness_A": 18.0, "surface_cell": {"a": 6.36, "b": 17.98, "gamma": 90.0}}}, "values": {"surface_energy_J_per_m2": 0.44, "ionisation_energy_eV": 5.9, "electron_affinity_eV": 3.94, "ionisation_energy_hse06_eV": 6.13, "electron_affinity_hse06_eV": 3.81, "gap_at_face_eV": 1.96, "tensile_surface_stress_averaged_over_directions_N_per_m": 0.2, "outer_atoms_move_out_from_slab_middle_A": {"Cd": -0.57, "Te": 0.25, "Mg": -0.51, "Se": 0.06}}, "ground_state": {"method": "r²SCAN+rVV10", "program": "dft", "energy_above_hull_meV_per_atom": 42, "magnetic_order": "none"}, "notes_on_the_results": {"notes": ["Those differ slightly, which adds to the error of any difference between the runs, and can by itself fail a check.", "The values leave out spin–orbit coupling, which takes the crystal's gap from 1.96 to 1.76 eV, and can move both band edges."]}, "run_times": {"this_property": ["The learned potential PET-OMat, first guess at the structure, which DFT may not use (8 atoms): 13 s on 4 vCPUs (Intel Xeon).", "The learned potential PET-OMat, screening and relaxations of candidate slabs, 3 runs (at most 128 atoms): from 60 s (1 face) to 4.7 min (15 faces) on 16 vCPUs (AMD EPYC), summing to 6.8 min.", "r²SCAN+rVV10 relaxation in a fixed cell, 4 runs (cell with vacuum): from 80 s (24 atoms, 9 k-points, 4 steps) to 3.6 min (40 atoms, 3 k-points, 5 steps) on 4 vCPUs (Intel Xeon), summing to 8.6 min.", "r²SCAN+rVV10 relaxation in a fixed cell, 2 runs (cell with vacuum, 5 steps): 48 s (64 atoms, 3 k-points) and 72 s (40 atoms, 9 k-points) on 16 vCPUs.", "r²SCAN+rVV10 single point, 12 runs: from 12 s (8 atoms, 88 k-points) to 8.0 min (40 atoms, 9 k-points, cell with vacuum) on 4 vCPUs, summing to 20 min.", "r²SCAN+rVV10 single point (64 atoms, 8 k-points, cell with vacuum): 5 s on one H100 GPU.", "r²SCAN+rVV10 single point with band energies, 4 runs (cell with vacuum): from 43 s (24 atoms, 16 k-points, bands at 20 k-points) to 3.0 min (64 atoms, 8 k-points, bands at 14 k-points) on 16 vCPUs (AMD EPYC), summing to 6.4 min.", "HSE06 single point (8 atoms, 32 k-points): 27 s on 16 vCPUs (Intel Xeon).", "r²SCAN+rVV10 single point with band energies (8 atoms, 32 k-points, bands at 1 k-point): 11 s on 4 vCPUs (Intel Xeon Platinum 8488C).", "r²SCAN+rVV10 single point, 3 runs (cell with vacuum): from 19 s (16 atoms, 4 k-points) to 43 s (40 atoms, 2 k-points) on 4 vCPUs (AMD EPYC), summing to 92 s.", "r²SCAN+rVV10 single point, 2 runs (cell with vacuum): 25 s (24 atoms, 16 k-points) and 33 s (40 atoms, 9 k-points) on 16 vCPUs (AMD EPYC).", "HSE06 single point, 3 runs (cell with vacuum): from 24 s (16 atoms, 4 k-points) to 67 s (40 atoms, 2 k-points) on 16 vCPUs (AMD EPYC), summing to 2.4 min.", "HSE06 single point (24 atoms, 4 k-points, cell with vacuum): 6.6 min on 16 vCPUs (AMD EPYC).", "r²SCAN+rVV10 relaxation in a fixed cell, 2 runs (9 k-points, cell with vacuum): 29 s (24 atoms, 5 steps) and 68 s (40 atoms, 6 steps) on 16 vCPUs (AMD EPYC).", "Together these used 9.3 vCPU-hours and 5 s of an H100.", "These runs were for 4 cuts of its faces together."]}}